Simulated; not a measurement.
{"formula": "Ni2Cu", "space_group": "Cmcm", "property": "magnetic ground state among collinear orders", "method": {"name": "r²SCAN", "program": "dft", "known_error": "On metals of V to Ni other than oxides and halides in our tests, it told rightly whether a magnet has a net moment or is an antiferromagnet in 82 of 96, made strong magnets' net moments 14% too large on average, and gave moments to 13 of 22 that have no magnetic order. Its competing phases and elements may have used any of our builds. Put on one zero, their energies agreed within 0.13 meV per atom in nine of ten, but about one magnetic run in fifty ended in another state."}, "notes": ["The moments are spins alone, and a site's is that within a sphere whose radius is about 0.4 of its atom's shortest bond.", "A label such as Ni1 counts that element's sites, in the structure's order.", "Moments that are too large can reverse the polarisation's sign, as they do in iron.", "In our tests r²SCAN made most magnetic metals' net moments too large, a few by over half. A weak moment can be several times too large, and even a large one may not be real."], "caution": "Some of these results are doubtful; see the notes after them.", "structure": {"cell": {"a": 3.5, "b": 10.476, "c": 3.528}, "sites": [["Ni", "4c", 0, 0.0853, 0.25], ["Ni", "4c", 0, 0.7488, 0.25], ["Cu", "4c", 0, 0.4166, 0.25]], "relaxed_in": "r²SCAN", "starting_structure": "a calculated one from the Alexandria database"}, "values": {"magnetic_order": "ferromagnetic", "kind_of_order_is_decided_in_this_method": true, "net_moment_μB_per_formula_unit": 1.21, "magnetisation_T": 0.44, "site_moments_μB": {"Ni1": 0.64, "Ni2": 0.66}, "spin_polarisation_at_fermi_level_percent": -73, "list_of_orders": [{"order": "parallel spins", "energy_meV_per_magnetic_atom": 0}, {"order": "spins opposed in none of the Ni1–Ni2 pairs at 2.45 Å, none at 2.48 Å, all of the Ni1–Ni1 pairs at 2.51 Å and all of the Ni1–Ni2 pairs at 3.52 Å", "energy_meV_per_magnetic_atom": 17.5}, {"order": "spins opposed in none of the Ni1–Ni2 pairs at 2.45 Å, all at 2.48 Å, none of the Ni1–Ni1 pairs at 2.51 Å and all of the Ni1–Ni2 pairs at 3.52 Å (0.2 to 0.6 μB on Ni)", "energy_meV_per_magnetic_atom": 31}, {"order": "spins opposed in all of the Ni1–Ni2 pairs at 2.45 Å, half at 2.48 Å, half of the Ni1–Ni1 pairs at 2.51 Å and none of the Ni1–Ni2 pairs at 3.52 Å (0.3 μB on Ni)", "energy_meV_per_magnetic_atom": 47}]}, "ground_state": {"method": "r²SCAN", "program": "dft", "energy_above_hull_meV_per_atom": 60}, "notes_on_the_results": {"notes": ["By their coarse meshes of k-points, the list's energies can be several meV off.", "The polarisation is averaged over about 0.1 eV, and is negative since it favours the minority spin.", "Another structure of this formula, one from Alexandria in space group P-3m1, lies 23 meV per atom below the crystal.", "This is the lowest state found from 19 collinear starts. The list's distances and energies, per Ni, are from rougher runs with fewer k-points, on the structure relaxed from parallel spins. With the two compared states relaxed and with the full k-points, the best other state lies 16.1 meV per Ni higher. The list leaves out further states, from +32 up."]}}